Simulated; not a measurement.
{"formula": "Ca2InNbO6", "space_group": "P2_1/c", "property": "the electronic and static permittivities, Born charges and optical vibrations at Γ", "method": {"name": "the dielectric response, starting from the crystal as relaxed in PBE+D3", "program": "our DFT code", "run_in": "PBE+D3", "as_run": ["Our DFT code calculated the response to a field and the vibrations at Γ by perturbation theory in PBE+D3, for the relaxed crystal."], "by_quantity": ["birefringence: PBE+D3, of the electrons alone, at long wavelengths; in size", "refractive index: PBE+D3, of the electrons alone, at long wavelengths"], "in_general": "Perturbation theory gives the electronic permittivity and, except in most magnets, the Born charges. Where it can't take the ground state's functional, another stands in. Harmonic vibrations give the ions' part. Against measurements, r²SCAN's electronic permittivity was typically 5% off (HSE06's 2%), at worst 31% high or 66% low, and the top frequency 3%. Across 120 crystals, r²SCAN's static permittivity was typically 4% off below 20, and 21% above. Our DFT code gives the electrons' response and force constants. A repeat uses VASP. Our own scripts take slopes where runs give only forces or Berry phases, impose symmetry and sum rules, find the modes, and apply Gonze and Lee's formulas."}, "notes": ["Our DFT code calculated the response to a field and the vibrations at Γ by perturbation theory in PBE+D3, for the relaxed crystal."], "structure": {"cell": {"a": 5.516, "b": 5.736, "c": 9.673, "beta": 124.94}, "sites": [["Ca", "4e", 0.2619, -0.0559, 0.7472], ["In", "2a", 0, 0, 0], ["Nb", "2d", 0.5, 0, 0.5], ["O", "4e", 0.1524, -0.0422, 0.2614], ["O", "4e", 0.2594, 0.188, 0.5526], ["O", "4e", 0.378, 0.7115, 0.5614]], "relaxed_in": "PBE+D3", "starting_structure": "a measured one from the Crystallography Open Database"}, "values": {"electronic_permittivity": 4.79, "static_permittivity": 29.4, "refractive_index": 2.188, "birefringence": 0.033, "lowest_optical_vibration_at_Γ_in_cm⁻¹": 91, "highest_vibration_at_Γ_without_the_longitudinal_shift_in_cm⁻¹": 750, "highest_vibration_at_Γ_with_the_longitudinal_shift_in_cm⁻¹": 750}, "notes_on_the_results": {"notes": ["Electronic permittivity ε∞, with the ions held: 4.85 along b, and from 4.71 to 4.81 in the plane of a and c, with a mean of 4.79. Well below the gap and above the vibrations, the mean gives a refractive index of 2.188, and the birefringence is 0.033.", "Born charges in e, as means over directions: Ca +2.45 (principal values +2.26, +2.40 and +2.69), In +4.00, Nb +6.75, O1 −2.61 (principal values −4.13, −2.02 and −1.67), O2 −2.60 (principal values −4.12, −1.90 and −1.76), O3 −2.63 (principal values −4.30, −1.83 and −1.75).", "Static permittivity, with the ions free and the cell held: 25.2 along b, and from 24.5 to 38.6 in the plane of a and c, with a mean of 29.4. Of the 24.6 that the ions add to the mean, 4.32 comes from the vibration at 98 cm⁻¹ (kinetic energy 40% O, 36% In and 17% Nb), 3.01 from that at 192 cm⁻¹ (55% O, 24% In and 13% Nb) and 2.33 from that at 139 cm⁻¹ (36% In, 34% Ca and 25% O). The polar vibrations' mean frequency, weighted by what each adds and taken over inverse squares, is 160 cm⁻¹.", "Optical vibrations at Γ, without the longitudinal shift, run from 91 to 750 cm⁻¹, and number 57. The lowest one's kinetic energy is 30% Nb, 30% O, 27% In and 13% Ca, and the highest one's 100% O. With the field that a long polar wave brings, the polar vibrations reach 714 cm⁻¹ at most, so the highest frequency is still the 750 of one that isn't polar."]}, "run_times": {"this_calculation": ["Our DFT code, PBE+D3 DFPT Γ-point phonons, permittivity and Born charges with their ground state (20 atoms, 36 k-points, 144-point k-mesh for the field's response in a reduced basis): 1.9 min on 16 vCPUs (AMD EPYC)."]}}